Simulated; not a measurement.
{"formula": "Rh2IrSe6", "space_group": "C2/m", "property": "orbital make-up of the electronic states", "method": {"name": "r²SCAN, with Löwdin's projections of the states", "program": "our DFT code", "known_error": "In our tests on 61 crystals, our DFT code and VASP agreed within 0.05 eV on a centre and 1 point on a share nine times in ten, but another choice of orbitals often changes a share by 10 to 60% of itself, and typically moves a centre by 0.1 eV, or by 0.3 for an early metal's d and 0.7 for a metal's p."}, "notes": ["Our DFT code projects the states on free atoms' orbitals, made orthogonal by Löwdin's method, and our own script averages over energy, so counts and shares are approximate.", "A shell's centre is the mean energy of the middle 80% of its filled states, over all its element's atoms, and its marks are the means around their 10% and 90% points. Its count includes its share of the bonds, so a formally empty shell has one too.", "Energies are from the Fermi level, and states are counted down to −12 eV, or −17 for Se 4p. A shell may have gaps between its marks, so its centre is a mean and needn't be a level. Weight in a distant band can pull a mark far out, and the centre too.", "Densities of states are of both spins, and are converged to about 5%, except beside narrow peaks and in dips. Those at the Fermi level are averaged over about 0.1 eV, so beside a steep edge they take in its tail.", "The rest of the states lies in shells that aren't named, such as most elements' outer s, or in no orbital, as between the atoms. Most metals' empty p shells aren't projected on, so their neighbours' counts and shares take in part of that weight.", "These states are calculated without spin–orbit coupling, which would split Ir 5d and Se 4p."], "structure": {"cell": {"a": 18.651, "b": 3.736, "c": 4.992, "beta": 90.01}, "sites": [["Rh", "4i", 0.3405, 0, 0.4885], ["Ir", "2a", 0, 0, 0], ["Se", "4i", 0.1225, 0, 0.801], ["Se", "4i", 0.2184, 0, 0.2616], ["Se", "4i", 0.4577, 0, 0.7103]], "relaxed_in": "r²SCAN", "starting_structure": "a calculated one from the Open Quantum Materials Database"}, "values": {"filled_shells": {"Rh 4d": {"electrons_per_atom": 8.0, "centre_eV": -3.06, "lower_mark_eV": -5.5, "upper_mark_eV": -1.3}, "Ir 5d": {"electrons_per_atom": 7.7, "centre_eV": -3.74, "lower_mark_eV": -6.4, "upper_mark_eV": -1.8}, "Se 4p": {"electrons_per_atom": 4.2, "centre_eV": -4.28, "lower_mark_eV": -6.8, "upper_mark_eV": -1.3}}, "states_at_the_fermi_level_per_eV_per_atom": 0.2, "mean_states_per_eV_per_atom_in_ranges_from_the_fermi_level": {"−1.5 to 0 eV": 0.42, "−0.3 to 0 eV": 0.17, "0 to 0.3 eV": 0.25, "0 to 1.5 eV": 0.48}, "shares_at_the_fermi_level_percent": {"Se 4p": 52, "Rh 4d": 25, "Ir 5d": 13, "the rest": 11}, "states_at_the_fermi_level_per_eV_per_atom_of_its_element": {"Rh 4d": 0.22, "Ir 5d": 0.23, "Se 4p": 0.16}}, "ground_state": {"method": "r²SCAN", "program": "our DFT code", "energy_above_hull_meV_per_atom": 13, "magnetic_order": "none"}, "notes_on_the_results": {"notes": ["Within 1.5 eV of the Fermi level the density of states, per eV and atom and averaged over about 0.1 eV, is highest (0.81) at −0.85 eV. Within 1.5 eV of the Fermi level it is lowest (0.16) at −0.20 eV."]}, "run_times": {"this_property": ["Our DFT code, r²SCAN single point with density of states (9 atoms, 700 k-points, 4,212-point k-mesh for the density of states): 73 s on 16 vCPUs (AMD EPYC)."]}}